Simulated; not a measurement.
{"formula": "Nb6V3Ni3C2", "space_group": "Imm2", "property": "plasma frequency and Fermi velocity", "method": {"name": "r²SCAN", "program": "The DFT code and BoltzTraP2 26.3.1", "known_error": "In our tests on 28 metals, its plasma frequencies missed the measured ones by 13% in the median and were mostly too high, most of all in the magnets Fe and FeSn, at 1.7 and 2.6 times the measured."}, "notes": ["BoltzTraP2 interpolated the bands from 621 irreducible k-points. The sums over the Fermi surface are at 300 K, without spin–orbit coupling. The plasma frequency is Drude's, unscreened. All electrons are taken to have one mean free path λ, which isn't calculated. Correlations that make electrons heavier are left out."], "values": {"plasma_frequency_eV": 1.17, "rms_fermi_velocity_1e5_m_per_s": 1.11, "resistivity_times_mean_free_path_1e-16_ohm_m2": 43.2, "lowest_plasma_frequency_eV": 1.0, "highest_plasma_frequency_eV": 1.32, "resistivity_times_mean_free_path_along_best_axis_1e-16_ohm_m2": 35.4, "resistivity_times_mean_free_path_along_worst_axis_1e-16_ohm_m2": 56.7}, "structure": {"cell": {"a": 8.131, "b": 8.15, "c": 11.531}, "sites": [["Nb", "2a", 0, 0, 0], ["Nb", "2a", 0, 0, 0.379], ["Nb", "2b", 0, 0.5, 0.1314], ["Nb", "2b", 0, 0.5, 0.7489], ["Nb", "8e", 0.1907, 0.1901, 0.1846], ["Nb", "8e", 0.1904, 0.3109, 0.9346], ["V", "4c", 0.2404, 0, 0.8126], ["V", "4d", 0, 0.2516, 0.5661], ["V", "4d", 0, 0.3381, 0.3549], ["Ni", "4c", 0.1569, 0, 0.6075], ["Ni", "4c", 0.3469, 0, 0.0138], ["Ni", "4d", 0, 0.1533, 0.7609], ["C", "4c", 0.2486, 0, 0.309], ["C", "4d", 0, 0.2494, 0.0607]], "relaxed_in": "r²SCAN", "starting_structure": "a calculated one from the Materials Project"}, "ground_state": {"method": "r²SCAN", "program": "dft", "energy_above_hull_meV_per_atom": 0, "magnetic_order": "none"}, "notes_on_the_results": {"notes": ["The plasma frequency is 1.32 eV along a, 1.19 along b and 1.00 along c, with a root mean square of 1.17. On their own k-mesh, these sums have 0.58 states per eV and atom at the Fermi level.", "The resistivity times λ is 35.4 × 10⁻¹⁶ Ω m² along a, 42.3 along b and 56.7 along c, with a harmonic mean of 43.2."]}, "run_times": {"this_property": ["r²SCAN single point with band energies, 8 runs (28 atoms, 5×5×5 k-mesh): from 56 s (bands at 38 k-points) to 3.8 min (bands at 320 k-points) on 16 vCPUs, summing to 17 min.", "BoltzTraP2, band interpolation and Boltzmann transport, 4 runs (28 atoms, 17 bands): from 3 s (95 irreducible k-points) to 5 s (621 irreducible k-points) on 4 vCPUs, summing to 17 s.", "Together these used 4.6 vCPU-hours."]}}